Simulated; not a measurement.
{"series": "infrared bands: dissociative adsorption, as the reaction changes (crystal: Si; face: (110); cover of the other sites: H; at two bonded surface atoms (bare Ge and bare Ge))", "what_changes": "the reaction", "about": "These values are gathered from the members' own records, and the series may have further members that aren't given here. A pair of members is compared in the methods that have both. The methods disagree on it if two put it in opposite orders, each by more than any stated margin, and it's otherwise too close to tell if one is within that margin. Signs are counted likewise. A percentage is null where the mean size is within the margin. Agreement between methods doesn't show that they're right.", "quantities": [{"quantity": "the harmonic wavenumber of the mean M–H stretch of MH₂, after the step, in cm⁻¹", "methods_and_checks": ["Plane-wave PAW DFT on slabs in VASP 6.6.1, with each method's force constants at its own minimum, for the atoms around the named group alone. In the quantity's name, M stands for an added group's central atom, A for one of the face's own atoms other than C, N, O or a chalcogen, and Hal for a halogen. A mean is over r²SCAN+rVV10's modes of that motion, by our code's assignment, whatever their phase or intensity, so neither it nor a highest mode need be where a member's band peaks. The other methods' modes are matched to those. Anharmonicity, which these values lack, lowers a stretch of H by about 4%, or more if it's hydrogen-bonded. Against 31 measured bands of groups on semiconductors, r²SCAN+rVV10's wavenumbers (with anharmonicity for stretches of H, and otherwise harmonic) are a median 0.6% off, or 12 cm⁻¹, with 12 too high. 30 are within 6%, and the worst is 7% off. Of 23 differences of 20 cm⁻¹ or more between like bands, 23 have the right sign, and their median error is 30%. That passed our marks, which were a median of 2.5%, nine in ten within 6%, four signs in five, and differences to 50%."], "members": [{"member": "AsH₃(g) → AsH₂* + H*", "note": "Here it's the mean As–H stretch of AsH₂ on Ge.", "r²SCAN+rVV10": 2186.0, "rev-vdW-DF2": 2104.0, "PBEsol": 2107.0}, {"member": "BH₃(g) → BH₂* + H*", "note": "Here it's the mean B–H stretch of BH₂ on Ge.", "r²SCAN+rVV10": 2628.0, "rev-vdW-DF2": 2568.0}, {"member": "B₂H₆(g) → BH₃* + BH₃(g)", "note": "Here it's the mean B–H stretch of BH₂ on two Ge.", "r²SCAN+rVV10": 2600.0, "rev-vdW-DF2": 2541.0, "PBEsol": 2534.0}, {"member": "PH₃(g) → PH₂* + H*", "note": "Here it's the mean P–H stretch of PH₂ on Ge.", "r²SCAN+rVV10": 2393.0, "rev-vdW-DF2": 2304.0, "PBEsol": 2302.0}, {"member": "SiH₂Cl₂(g) → SiH₂Cl* + Cl*", "note": "Here it's the mean Si–H stretch of SiH₂ on Cl and Ge.", "r²SCAN+rVV10": 2232.0, "rev-vdW-DF2": 2160.0, "PBEsol": 2153.0}, {"member": "SiH₃CH₃(g) → SiH₂CH₃* + H*", "note": "Here it's the mean Si–H stretch of SiH₂ on C and Ge.", "r²SCAN+rVV10": 2206.0, "rev-vdW-DF2": 2136.0, "PBEsol": 2130.0}, {"member": "Si₂H₆(g) → Si₂H₅* + H*", "note": "Here it's the mean Si–H stretch of SiH₂ on Ge and Si.", "r²SCAN+rVV10": 2174.0, "rev-vdW-DF2": 2099.0, "PBEsol": 2103.0}], "agreement": {"margin": 10.0, "all methods": {"on_each_member's_sign": {"agree": 7, "disagree": 0}, "on_each_pair's_order": {"agree": 20, "disagree": 0, "too_close_to_tell": 1}}, "rev-vdW-DF2 against r²SCAN+rVV10": {"on_each_member's_sign": {"agree": 7, "disagree": 0}, "on_each_pair's_order": {"agree": 20, "disagree": 0, "too_close_to_tell": 1}, "mean_difference": -72.4, "mean_absolute_difference_as_percent_of_the_mean_size": 3.1, "mean_absolute_difference_in_changes_between_members_as_percent_of_their_mean_size": 5.8}, "PBEsol against r²SCAN+rVV10": {"on_each_member's_sign": {"agree": 6, "disagree": 0}, "on_each_pair's_order": {"agree": 14, "disagree": 0, "too_close_to_tell": 1}, "mean_difference": -77.0, "mean_absolute_difference_as_percent_of_the_mean_size": 3.4, "mean_absolute_difference_in_changes_between_members_as_percent_of_their_mean_size": 5.5}}}, {"quantity": "the harmonic wavenumber of the mean scissor of MH₂, after the step, in cm⁻¹", "methods_and_checks": ["Plane-wave PAW DFT on slabs in VASP 6.6.1, with each method's force constants at its own minimum, for the atoms around the named group alone. In the quantity's name, M stands for an added group's central atom, A for one of the face's own atoms other than C, N, O or a chalcogen, and Hal for a halogen. A mean is over r²SCAN+rVV10's modes of that motion, by our code's assignment, whatever their phase or intensity, so neither it nor a highest mode need be where a member's band peaks. The other methods' modes are matched to those. Anharmonicity, which these values lack, lowers a stretch of H by about 4%, or more if it's hydrogen-bonded. Against 31 measured bands of groups on semiconductors, r²SCAN+rVV10's wavenumbers (with anharmonicity for stretches of H, and otherwise harmonic) are a median 0.6% off, or 12 cm⁻¹, with 12 too high. 30 are within 6%, and the worst is 7% off. Of 23 differences of 20 cm⁻¹ or more between like bands, 23 have the right sign, and their median error is 30%. That passed our marks, which were a median of 2.5%, nine in ten within 6%, four signs in five, and differences to 50%."], "members": [{"member": "AsH₃(g) → AsH₂* + H*", "note": "Here it's the mean scissor of AsH₂ on Ge.", "r²SCAN+rVV10": 978.0, "rev-vdW-DF2": 948.0, "PBEsol": 923.0}, {"member": "BH₃(g) → BH₂* + H*", "note": "Here it's the mean scissor of BH₂ on Ge.", "r²SCAN+rVV10": 1120.0, "rev-vdW-DF2": 1085.0}, {"member": "B₂H₆(g) → BH₃* + BH₃(g)", "note": "Here it's the mean scissor of BH₂ on two Ge.", "r²SCAN+rVV10": 1067.0, "rev-vdW-DF2": 1037.0, "PBEsol": 1010.0}, {"member": "PH₃(g) → PH₂* + H*", "note": "Here it's the mean scissor of PH₂ on Ge.", "r²SCAN+rVV10": 1081.0, "rev-vdW-DF2": 1051.0, "PBEsol": 1020.0}, {"member": "SiH₂Cl₂(g) → SiH₂Cl* + Cl*", "note": "Here it's the mean scissor of SiH₂ on Cl and Ge.", "r²SCAN+rVV10": 928.0, "rev-vdW-DF2": 891.0, "PBEsol": 865.0}, {"member": "SiH₃CH₃(g) → SiH₂CH₃* + H*", "note": "Here it's the mean scissor of SiH₂ on C and Ge.", "r²SCAN+rVV10": 938.0, "rev-vdW-DF2": 904.0, "PBEsol": 881.0}, {"member": "Si₂H₆(g) → Si₂H₅* + H*", "note": "Here it's the mean scissor of SiH₂ on Ge and Si.", "r²SCAN+rVV10": 910.0, "rev-vdW-DF2": 880.0, "PBEsol": 858.0}], "agreement": {"margin": 10.0, "all methods": {"on_each_member's_sign": {"agree": 7, "disagree": 0}, "on_each_pair's_order": {"agree": 18, "disagree": 0, "too_close_to_tell": 3}}, "rev-vdW-DF2 against r²SCAN+rVV10": {"on_each_member's_sign": {"agree": 7, "disagree": 0}, "on_each_pair's_order": {"agree": 20, "disagree": 0, "too_close_to_tell": 1}, "mean_difference": -32.3, "mean_absolute_difference_as_percent_of_the_mean_size": 3.2, "mean_absolute_difference_in_changes_between_members_as_percent_of_their_mean_size": 3.3}, "PBEsol against r²SCAN+rVV10": {"on_each_member's_sign": {"agree": 6, "disagree": 0}, "on_each_pair's_order": {"agree": 12, "disagree": 0, "too_close_to_tell": 3}, "mean_difference": -57.5, "mean_absolute_difference_as_percent_of_the_mean_size": 5.8, "mean_absolute_difference_in_changes_between_members_as_percent_of_their_mean_size": 5.6}}}, {"quantity": "the harmonic wavenumber of the highest heavy-atom stretch of MH₂, after the step, in cm⁻¹", "methods_and_checks": ["Plane-wave PAW DFT on slabs in VASP 6.6.1, with each method's force constants at its own minimum, for the atoms around the named group alone. In the quantity's name, M stands for an added group's central atom, A for one of the face's own atoms other than C, N, O or a chalcogen, and Hal for a halogen. A mean is over r²SCAN+rVV10's modes of that motion, by our code's assignment, whatever their phase or intensity, so neither it nor a highest mode need be where a member's band peaks. The other methods' modes are matched to those. Anharmonicity, which these values lack, lowers a stretch of H by about 4%, or more if it's hydrogen-bonded. Against 31 measured bands of groups on semiconductors, r²SCAN+rVV10's wavenumbers (with anharmonicity for stretches of H, and otherwise harmonic) are a median 0.6% off, or 12 cm⁻¹, with 12 too high. 30 are within 6%, and the worst is 7% off. Of 23 differences of 20 cm⁻¹ or more between like bands, 23 have the right sign, and their median error is 30%. That passed our marks, which were a median of 2.5%, nine in ten within 6%, four signs in five, and differences to 50%."], "members": [{"member": "BH₃(g) → BH₂* + H*", "note": "Here it's the highest heavy-atom stretch of BH₂ on Ge.", "r²SCAN+rVV10": 581.0, "rev-vdW-DF2": 570.0}, {"member": "PH₃(g) → PH₂* + H*", "note": "Here it's the highest heavy-atom stretch of PH₂ on Ge.", "r²SCAN+rVV10": 337.0, "rev-vdW-DF2": 322.0, "PBEsol": 334.0}], "agreement": {"margin": 10.0, "all methods": {"on_each_member's_sign": {"agree": 2, "disagree": 0}, "on_each_pair's_order": {"agree": 1, "disagree": 0}}, "rev-vdW-DF2 against r²SCAN+rVV10": {"on_each_member's_sign": {"agree": 2, "disagree": 0}, "on_each_pair's_order": {"agree": 1, "disagree": 0}, "mean_difference": -13.0, "mean_absolute_difference_as_percent_of_the_mean_size": 2.8, "mean_absolute_difference_in_changes_between_members_as_percent_of_their_mean_size": 1.6}}}, {"quantity": "the harmonic wavenumber of the mean M–H stretch of MH₃, after the step, in cm⁻¹", "methods_and_checks": ["Plane-wave PAW DFT on slabs in VASP 6.6.1, with each method's force constants at its own minimum, for the atoms around the named group alone. In the quantity's name, M stands for an added group's central atom, A for one of the face's own atoms other than C, N, O or a chalcogen, and Hal for a halogen. A mean is over r²SCAN+rVV10's modes of that motion, by our code's assignment, whatever their phase or intensity, so neither it nor a highest mode need be where a member's band peaks. The other methods' modes are matched to those. Anharmonicity, which these values lack, lowers a stretch of H by about 4%, or more if it's hydrogen-bonded. Against 31 measured bands of groups on semiconductors, r²SCAN+rVV10's wavenumbers (with anharmonicity for stretches of H, and otherwise harmonic) are a median 0.6% off, or 12 cm⁻¹, with 12 too high. 30 are within 6%, and the worst is 7% off. Of 23 differences of 20 cm⁻¹ or more between like bands, 23 have the right sign, and their median error is 30%. That passed our marks, which were a median of 2.5%, nine in ten within 6%, four signs in five, and differences to 50%."], "members": [{"member": "GeH₄(g) → GeH₃* + H*", "note": "Here it's the mean Ge–H stretch of GeH₃ on Ge.", "r²SCAN+rVV10": 2136.0, "rev-vdW-DF2": 2057.0, "PBEsol": 2075.0}, {"member": "Ge₂H₆(g) → GeH₃* + GeH₃*", "note": "Here it's the mean Ge–H stretch of GeH₃ on Ge.", "r²SCAN+rVV10": 2136.0, "rev-vdW-DF2": 2055.0, "PBEsol": 2072.0}, {"member": "SiH₄(g) → SiH₃* + H*", "note": "Here it's the mean Si–H stretch of SiH₃ on Ge.", "r²SCAN+rVV10": 2216.0, "rev-vdW-DF2": 2145.0, "PBEsol": 2142.0}, {"member": "Si₂H₆(g) → SiH₃* + SiH₃*", "note": "Here it's the mean Si–H stretch of SiH₃ on Ge.", "r²SCAN+rVV10": 2215.0, "rev-vdW-DF2": 2144.0, "PBEsol": 2142.0}, {"member": "Si₂H₆(g) → Si₂H₅* + H*", "note": "Here it's the mean Si–H stretch of SiH₃ on Si.", "r²SCAN+rVV10": 2212.0, "rev-vdW-DF2": 2142.0, "PBEsol": 2141.0}], "agreement": {"margin": 10.0, "all methods": {"on_each_member's_sign": {"agree": 5, "disagree": 0}, "on_each_pair's_order": {"agree": 6, "disagree": 0, "too_close_to_tell": 4}}, "rev-vdW-DF2 against r²SCAN+rVV10": {"on_each_member's_sign": {"agree": 5, "disagree": 0}, "on_each_pair's_order": {"agree": 6, "disagree": 0, "too_close_to_tell": 4}, "mean_difference": -74.4, "mean_absolute_difference_as_percent_of_the_mean_size": 3.4, "mean_absolute_difference_in_changes_between_members_as_percent_of_their_mean_size": 12.6}, "PBEsol against r²SCAN+rVV10": {"on_each_member's_sign": {"agree": 5, "disagree": 0}, "on_each_pair's_order": {"agree": 6, "disagree": 0, "too_close_to_tell": 4}, "mean_difference": -68.6, "mean_absolute_difference_as_percent_of_the_mean_size": 3.1, "mean_absolute_difference_in_changes_between_members_as_percent_of_their_mean_size": 14.6}}}, {"quantity": "the harmonic wavenumber of the mean umbrella of MH₃, after the step, in cm⁻¹", "methods_and_checks": ["Plane-wave PAW DFT on slabs in VASP 6.6.1, with each method's force constants at its own minimum, for the atoms around the named group alone. In the quantity's name, M stands for an added group's central atom, A for one of the face's own atoms other than C, N, O or a chalcogen, and Hal for a halogen. A mean is over r²SCAN+rVV10's modes of that motion, by our code's assignment, whatever their phase or intensity, so neither it nor a highest mode need be where a member's band peaks. The other methods' modes are matched to those. Anharmonicity, which these values lack, lowers a stretch of H by about 4%, or more if it's hydrogen-bonded. Against 31 measured bands of groups on semiconductors, r²SCAN+rVV10's wavenumbers (with anharmonicity for stretches of H, and otherwise harmonic) are a median 0.6% off, or 12 cm⁻¹, with 12 too high. 30 are within 6%, and the worst is 7% off. Of 23 differences of 20 cm⁻¹ or more between like bands, 23 have the right sign, and their median error is 30%. That passed our marks, which were a median of 2.5%, nine in ten within 6%, four signs in five, and differences to 50%."], "members": [{"member": "GeH₄(g) → GeH₃* + H*", "note": "Here it's the mean umbrella of GeH₃ on Ge.", "r²SCAN+rVV10": 780.0, "rev-vdW-DF2": 748.0, "PBEsol": 732.0}, {"member": "Ge₂H₆(g) → GeH₃* + GeH₃*", "note": "Here it's the mean umbrella of GeH₃ on Ge.", "r²SCAN+rVV10": 777.0, "rev-vdW-DF2": 748.0, "PBEsol": 732.0}, {"member": "SiH₄(g) → SiH₃* + H*", "note": "Here it's the mean umbrella of SiH₃ on Ge.", "r²SCAN+rVV10": 862.0, "rev-vdW-DF2": 831.0, "PBEsol": 803.0}, {"member": "Si₂H₆(g) → SiH₃* + SiH₃*", "note": "Here it's the mean umbrella of SiH₃ on Ge.", "r²SCAN+rVV10": 863.0, "rev-vdW-DF2": 833.0, "PBEsol": 805.0}, {"member": "Si₂H₆(g) → Si₂H₅* + H*", "note": "Here it's the mean umbrella of SiH₃ on Si.", "r²SCAN+rVV10": 865.0, "rev-vdW-DF2": 837.0, "PBEsol": 810.0}], "agreement": {"margin": 10.0, "all methods": {"on_each_member's_sign": {"agree": 5, "disagree": 0}, "on_each_pair's_order": {"agree": 6, "disagree": 0, "too_close_to_tell": 4}}, "rev-vdW-DF2 against r²SCAN+rVV10": {"on_each_member's_sign": {"agree": 5, "disagree": 0}, "on_each_pair's_order": {"agree": 6, "disagree": 0, "too_close_to_tell": 4}, "mean_difference": -30.0, "mean_absolute_difference_as_percent_of_the_mean_size": 3.6, "mean_absolute_difference_in_changes_between_members_as_percent_of_their_mean_size": 3.9}, "PBEsol against r²SCAN+rVV10": {"on_each_member's_sign": {"agree": 5, "disagree": 0}, "on_each_pair's_order": {"agree": 6, "disagree": 0, "too_close_to_tell": 4}, "mean_difference": -53.0, "mean_absolute_difference_as_percent_of_the_mean_size": 6.4, "mean_absolute_difference_in_changes_between_members_as_percent_of_their_mean_size": 14.7}}}, {"quantity": "the harmonic wavenumber of the mean M–H stretch of MH, after the step, in cm⁻¹", "methods_and_checks": ["Plane-wave PAW DFT on slabs in VASP 6.6.1, with each method's force constants at its own minimum, for the atoms around the named group alone. In the quantity's name, M stands for an added group's central atom, A for one of the face's own atoms other than C, N, O or a chalcogen, and Hal for a halogen. A mean is over r²SCAN+rVV10's modes of that motion, by our code's assignment, whatever their phase or intensity, so neither it nor a highest mode need be where a member's band peaks. The other methods' modes are matched to those. Anharmonicity, which these values lack, lowers a stretch of H by about 4%, or more if it's hydrogen-bonded. Against 31 measured bands of groups on semiconductors, r²SCAN+rVV10's wavenumbers (with anharmonicity for stretches of H, and otherwise harmonic) are a median 0.6% off, or 12 cm⁻¹, with 12 too high. 30 are within 6%, and the worst is 7% off. Of 23 differences of 20 cm⁻¹ or more between like bands, 23 have the right sign, and their median error is 30%. That passed our marks, which were a median of 2.5%, nine in ten within 6%, four signs in five, and differences to 50%."], "members": [{"member": "SiHCl₃(g) → SiHCl₂* + Cl*", "note": "Here it's the mean Si–H stretch of SiH on two Cl and Ge.", "r²SCAN+rVV10": 2253.0, "rev-vdW-DF2": 2175.0, "PBEsol": 2166.0}, {"member": "SiH₂Cl₂(g) → SiHCl₂* + H*", "note": "Here it's the mean Si–H stretch of SiH on two Cl and Ge.", "r²SCAN+rVV10": 2248.0, "rev-vdW-DF2": 2170.0, "PBEsol": 2163.0}], "agreement": {"margin": 10.0, "all methods": {"on_each_member's_sign": {"agree": 2, "disagree": 0}, "on_each_pair's_order": {"agree": 0, "disagree": 0, "too_close_to_tell": 1}}, "rev-vdW-DF2 against r²SCAN+rVV10": {"on_each_member's_sign": {"agree": 2, "disagree": 0}, "on_each_pair's_order": {"agree": 0, "disagree": 0, "too_close_to_tell": 1}, "mean_difference": -78.0, "mean_absolute_difference_as_percent_of_the_mean_size": 3.5, "mean_absolute_difference_in_changes_between_members_as_percent_of_their_mean_size": null}, "PBEsol against r²SCAN+rVV10": {"on_each_member's_sign": {"agree": 2, "disagree": 0}, "on_each_pair's_order": {"agree": 0, "disagree": 0, "too_close_to_tell": 1}, "mean_difference": -86.0, "mean_absolute_difference_as_percent_of_the_mean_size": 3.8, "mean_absolute_difference_in_changes_between_members_as_percent_of_their_mean_size": null}}}, {"quantity": "the harmonic wavenumber of the highest heavy-atom stretch of Hal on M, after the step, in cm⁻¹", "methods_and_checks": ["Plane-wave PAW DFT on slabs in VASP 6.6.1, with each method's force constants at its own minimum, for the atoms around the named group alone. In the quantity's name, M stands for an added group's central atom, A for one of the face's own atoms other than C, N, O or a chalcogen, and Hal for a halogen. A mean is over r²SCAN+rVV10's modes of that motion, by our code's assignment, whatever their phase or intensity, so neither it nor a highest mode need be where a member's band peaks. The other methods' modes are matched to those. Anharmonicity, which these values lack, lowers a stretch of H by about 4%, or more if it's hydrogen-bonded. Against 31 measured bands of groups on semiconductors, r²SCAN+rVV10's wavenumbers (with anharmonicity for stretches of H, and otherwise harmonic) are a median 0.6% off, or 12 cm⁻¹, with 12 too high. 30 are within 6%, and the worst is 7% off. Of 23 differences of 20 cm⁻¹ or more between like bands, 23 have the right sign, and their median error is 30%. That passed our marks, which were a median of 2.5%, nine in ten within 6%, four signs in five, and differences to 50%."], "members": [{"member": "SiHCl₃(g) → SiHCl₂* + Cl*", "note": "Here it's the highest heavy-atom stretch of Cl on Si.", "r²SCAN+rVV10": 567.0, "rev-vdW-DF2": 542.0, "PBEsol": 555.0}, {"member": "SiH₂Cl₂(g) → SiHCl₂* + H*", "note": "Here it's the highest heavy-atom stretch of Cl on Si.", "r²SCAN+rVV10": 557.0, "rev-vdW-DF2": 531.0, "PBEsol": 546.0}, {"member": "SiH₂Cl₂(g) → SiH₂Cl* + Cl*", "note": "Here it's the highest heavy-atom stretch of Cl on Si.", "r²SCAN+rVV10": 535.0, "rev-vdW-DF2": 511.0, "PBEsol": 525.0}], "agreement": {"margin": 10.0, "all methods": {"on_each_member's_sign": {"agree": 3, "disagree": 0}, "on_each_pair's_order": {"agree": 2, "disagree": 0, "too_close_to_tell": 1}}, "rev-vdW-DF2 against r²SCAN+rVV10": {"on_each_member's_sign": {"agree": 3, "disagree": 0}, "on_each_pair's_order": {"agree": 2, "disagree": 0, "too_close_to_tell": 1}, "mean_difference": -25.0, "mean_absolute_difference_as_percent_of_the_mean_size": 4.5, "mean_absolute_difference_in_changes_between_members_as_percent_of_their_mean_size": 6.2}, "PBEsol against r²SCAN+rVV10": {"on_each_member's_sign": {"agree": 3, "disagree": 0}, "on_each_pair's_order": {"agree": 2, "disagree": 0, "too_close_to_tell": 1}, "mean_difference": -11.0, "mean_absolute_difference_as_percent_of_the_mean_size": 2.0, "mean_absolute_difference_in_changes_between_members_as_percent_of_their_mean_size": 6.2}}}, {"quantity": "the harmonic wavenumber of the highest heavy-atom stretch of Hal on A, after the step, in cm⁻¹", "methods_and_checks": ["Plane-wave PAW DFT on slabs in VASP 6.6.1, with each method's force constants at its own minimum, for the atoms around the named group alone. In the quantity's name, M stands for an added group's central atom, A for one of the face's own atoms other than C, N, O or a chalcogen, and Hal for a halogen. A mean is over r²SCAN+rVV10's modes of that motion, by our code's assignment, whatever their phase or intensity, so neither it nor a highest mode need be where a member's band peaks. The other methods' modes are matched to those. Anharmonicity, which these values lack, lowers a stretch of H by about 4%, or more if it's hydrogen-bonded. Against 31 measured bands of groups on semiconductors, r²SCAN+rVV10's wavenumbers (with anharmonicity for stretches of H, and otherwise harmonic) are a median 0.6% off, or 12 cm⁻¹, with 12 too high. 30 are within 6%, and the worst is 7% off. Of 23 differences of 20 cm⁻¹ or more between like bands, 23 have the right sign, and their median error is 30%. That passed our marks, which were a median of 2.5%, nine in ten within 6%, four signs in five, and differences to 50%."], "members": [{"member": "SiHCl₃(g) → SiHCl₂* + Cl*", "note": "Here it's the highest heavy-atom stretch of Cl on Ge.", "r²SCAN+rVV10": 366.0, "rev-vdW-DF2": 349.0, "PBEsol": 358.0}, {"member": "SiH₂Cl₂(g) → SiH₂Cl* + Cl*", "note": "Here it's the highest heavy-atom stretch of Cl on Ge.", "r²SCAN+rVV10": 367.0, "rev-vdW-DF2": 347.0, "PBEsol": 359.0}], "agreement": {"margin": 10.0, "all methods": {"on_each_member's_sign": {"agree": 2, "disagree": 0}, "on_each_pair's_order": {"agree": 0, "disagree": 0, "too_close_to_tell": 1}}, "rev-vdW-DF2 against r²SCAN+rVV10": {"on_each_member's_sign": {"agree": 2, "disagree": 0}, "on_each_pair's_order": {"agree": 0, "disagree": 0, "too_close_to_tell": 1}, "mean_difference": -18.5, "mean_absolute_difference_as_percent_of_the_mean_size": 5.0, "mean_absolute_difference_in_changes_between_members_as_percent_of_their_mean_size": null}, "PBEsol against r²SCAN+rVV10": {"on_each_member's_sign": {"agree": 2, "disagree": 0}, "on_each_pair's_order": {"agree": 0, "disagree": 0, "too_close_to_tell": 1}, "mean_difference": -8.0, "mean_absolute_difference_as_percent_of_the_mean_size": 2.2, "mean_absolute_difference_in_changes_between_members_as_percent_of_their_mean_size": null}}}, {"quantity": "the harmonic wavenumber of the highest heavy-atom stretch of MH₃, after the step, in cm⁻¹", "methods_and_checks": ["Plane-wave PAW DFT on slabs in VASP 6.6.1, with each method's force constants at its own minimum, for the atoms around the named group alone. In the quantity's name, M stands for an added group's central atom, A for one of the face's own atoms other than C, N, O or a chalcogen, and Hal for a halogen. A mean is over r²SCAN+rVV10's modes of that motion, by our code's assignment, whatever their phase or intensity, so neither it nor a highest mode need be where a member's band peaks. The other methods' modes are matched to those. Anharmonicity, which these values lack, lowers a stretch of H by about 4%, or more if it's hydrogen-bonded. Against 31 measured bands of groups on semiconductors, r²SCAN+rVV10's wavenumbers (with anharmonicity for stretches of H, and otherwise harmonic) are a median 0.6% off, or 12 cm⁻¹, with 12 too high. 30 are within 6%, and the worst is 7% off. Of 23 differences of 20 cm⁻¹ or more between like bands, 23 have the right sign, and their median error is 30%. That passed our marks, which were a median of 2.5%, nine in ten within 6%, four signs in five, and differences to 50%."], "members": [{"member": "SiH₄(g) → SiH₃* + H*", "note": "Here it's the highest heavy-atom stretch of SiH₃ on Ge.", "r²SCAN+rVV10": 341.0, "rev-vdW-DF2": 327.0, "PBEsol": 333.0}, {"member": "Si₂H₆(g) → SiH₃* + SiH₃*", "note": "Here it's the highest heavy-atom stretch of SiH₃ on Ge.", "r²SCAN+rVV10": 340.0, "rev-vdW-DF2": 326.0, "PBEsol": 334.0}, {"member": "Si₂H₆(g) → Si₂H₅* + H*", "note": "Here it's the highest heavy-atom stretch of SiH₃ on Si.", "r²SCAN+rVV10": 450.0, "rev-vdW-DF2": 435.0, "PBEsol": 437.0}], "agreement": {"margin": 10.0, "all methods": {"on_each_member's_sign": {"agree": 3, "disagree": 0}, "on_each_pair's_order": {"agree": 2, "disagree": 0, "too_close_to_tell": 1}}, "rev-vdW-DF2 against r²SCAN+rVV10": {"on_each_member's_sign": {"agree": 3, "disagree": 0}, "on_each_pair's_order": {"agree": 2, "disagree": 0, "too_close_to_tell": 1}, "mean_difference": -14.3, "mean_absolute_difference_as_percent_of_the_mean_size": 3.8, "mean_absolute_difference_in_changes_between_members_as_percent_of_their_mean_size": 0.9}, "PBEsol against r²SCAN+rVV10": {"on_each_member's_sign": {"agree": 3, "disagree": 0}, "on_each_pair's_order": {"agree": 2, "disagree": 0, "too_close_to_tell": 1}, "mean_difference": -9.0, "mean_absolute_difference_as_percent_of_the_mean_size": 2.4, "mean_absolute_difference_in_changes_between_members_as_percent_of_their_mean_size": 6.4}}}]}